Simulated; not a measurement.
{"formula": "Ta3NbW4", "space_group": "Pmmm", "property": "relaxed structure and formation energy", "method": {"name": "r²SCAN", "program": "dft", "known_error": "On alloys and other crystals with few anions or none in our tests, it missed measured formation enthalpies by 0.05 eV per atom and volumes by 1.5% on average. Its competing phases and elements may have used any of our builds. Put on one zero, their energies agreed within 0.13 meV per atom in nine of ten, but about one magnetic run in fifty ended in another state."}, "notes": ["A learned potential took the relaxation's first steps, and DFT finished it. No distortion of lower symmetry was looked for, except any that an order of spins or orbitals brings, so the crystal may be unstable against one.", "The values with spin–orbit coupling rest on a further run, with no atom moved. All the others leave it out.", "The hull is built from a list of measured and predicted phases of these elements, in the same method. Most of those were relaxed by a learned potential and then loosely by DFT, which in a few left the potential's cell as it was.", "In our tests the cohesive energies of 22 transition metals missed by 0.4 eV per atom on average, and a compound carries its elements' errors in proportion.", "The states at the Fermi level are averaged over about 0.1 eV.", "A label such as Ta1 counts that element's sites, in the structure's order.", "The formation energy is relative to bcc Ta, bcc Nb and bcc W.", "Our list of phases has no other structure of this formula, so none was compared."], "structure": {"cell": {"a": 3.233, "b": 4.561, "c": 9.12}, "sites": [["Ta", "1a", 0, 0, 0], ["Ta", "2r", 0, 0.5, 0.2491], ["Nb", "1c", 0, 0, 0.5], ["W", "1f", 0.5, 0.5, 0], ["W", "1h", 0.5, 0.5, 0.5], ["W", "2s", 0.5, 0, 0.2504]], "relaxed_in": "r²SCAN", "before_relaxation": {"source": "a calculated one from the Alexandria database", "space_group": "Pmmm", "cell": {"a": 3.25, "b": 4.579, "c": 9.156}, "sites": [["Ta", "1a", 0, 0, 0], ["Ta", "2r", 0, 0.5, 0.2493], ["Nb", "1c", 0, 0, 0.5], ["W", "1f", 0.5, 0.5, 0], ["W", "1h", 0.5, 0.5, 0.5], ["W", "2s", 0.5, 0, 0.2501]]}}, "values": {"formation_energy_eV_per_atom": -0.082, "energy_above_hull_meV_per_atom": 19, "cohesive_energy_eV_per_atom": 7.85, "band_gap_eV": 0.0, "states_at_fermi_level_per_eV_per_atom": 0.78, "unenhanced_sommerfeld_coefficient_mJ_per_K2_per_mol_of_atoms": 1.84, "density_g_per_cm3": 16.93, "volume_Å3_per_atom": 16.81, "magnetic_order": "none", "formation_energy_with_spin_orbit_eV_per_atom": -0.076, "band_gap_with_spin_orbit_eV": 0.0, "states_at_fermi_level_with_spin_orbit_per_eV_per_atom": 0.78, "dimensions_of_bonding": 3, "is_polar": false, "nearest_neighbours_Å": {"Nb–W": 2.79, "Ta–W": 2.79}, "neighbours": {"Ta1": "8 W at 2.80 Å and 6 Ta (4 at 3.22 and 2 at 3.23 Å)", "Ta2": "8 W (2 at 2.79 and 6 at 2.80 Å), 4 Ta (2 at 3.22 and 2 at 3.23 Å) and 2 Nb at 3.23 Å", "Nb": "8 W (4 at 2.79 and 4 at 2.80 Å), 4 Ta at 3.23 Å and 2 Nb at 3.23 Å", "W1": "8 Ta (4 at 2.79 and 4 at 2.80 Å) and 6 W at 3.23 Å", "W2": "4 Nb at 2.80 Å, 4 Ta at 2.80 Å and 6 W (4 at 3.22 and 2 at 3.23 Å)", "W3": "2 Nb at 2.79 Å, 6 Ta at 2.80 Å and 6 W (2 at 3.22 and 4 at 3.23 Å)"}, "lowest_mixture_of_other_formulas": [{"formula": "Ta4W5", "space_group": "P-3m1", "share_of_atoms": 0.562, "formation_energy_eV_per_atom": -0.113, "structure_is_by_analogy": true}, {"formula": "Ta2W3", "space_group": "I4/mmm", "share_of_atoms": 0.312, "formation_energy_eV_per_atom": -0.117, "structure_is_from": "our own calculations"}, {"formula": "Nb", "share_of_atoms": 0.125}], "energy_above_that_mixture_meV_per_atom": 19}, "notes_on_the_results": {"notes": ["The relaxed crystal is itself among the listed phases, one from Alexandria.", "No lower state came from starting with parallel or opposed spins."]}, "run_times": {"relaxation_and_ground_state": ["The learned potential PET-MAD, first guess at the structure, which DFT may not use (8 atoms): 16 s on 4 vCPUs (AMD EPYC).", "r²SCAN single point, 19 runs (8 atoms): from 9 s (64 k-points, spin-polarised) to 22 s (240 k-points, spin-polarised, light settings) on 4 vCPUs (AMD EPYC), summing to 5.0 min.", "r²SCAN single point, 2 runs (16 atoms, 120 k-points, spin-polarised, light settings): 10 to 11 s each on 16 vCPUs (AMD EPYC).", "r²SCAN relaxation, 2 runs (8 atoms, 4 steps): 8 s (288 k-points) and 20 s (640 k-points) on 16 vCPUs (AMD EPYC).", "r²SCAN single point with band energies (8 atoms, 324 k-points, bands at 269 k-points): 8 s on 16 vCPUs (AMD EPYC).", "r²SCAN single point with density of states (8 atoms, 180 k-points, 1,440-point k-mesh for the density of states): 8 s on 16 vCPUs (AMD EPYC).", "r²SCAN+SOC single point with density of states (8 atoms, 180 k-points, 1,440-point k-mesh for the density of states): 25 s on 16 vCPUs (AMD EPYC).", "Together these used 45 vCPU-minutes."]}}